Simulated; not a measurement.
{"formula": "Sc5S6", "space_group": "C2/m", "property": "dilute substitutional solute", "of": {"solute": "Si"}, "method": {"name": "r²SCAN supercell, relaxed in a fixed cell and corrected for its strain", "program": "dft", "known_error": "In pure non-magnetic metals, plain r²SCAN missed 22 measured heats of solution by 0.13 eV on average and up to 0.5, 32 changes of volume by 0.6 Å³ and up to 3.8, with transition metals' the worst, and 18 bindings with a vacancy by 0.07 eV and up to 0.2, and all three heats at saturation were 0.3 to 0.7 eV too high; no compound was checked."}, "notes": ["One atom of Si took the place of one of S or Sc in a supercell of 55 atoms that repeats every 10.4 Å, and the atoms were relaxed in the fixed cell. Each of five unlike sites was calculated.", "An element's sites are numbered in the order in which the structure lists them."], "values": {"replaces": "S", "site": ["S", "4i", 0.2494, 0, 0.7471], "heat_of_solution_from_its_element_eV": 0.23, "chemical_potential_of_the_replaced_atom_for_that_heat_from_its_element_eV": -3.11, "heat_of_solution_at_saturation_eV": 0.73, "change_of_volume_Å3_per_solute_atom": 6.2}, "structure": {"cell": {"a": 6.364, "b": 11.001, "c": 6.349, "beta": 109.54}, "sites": [["Sc", "2a", 0, 0, 0], ["Sc", "4g", 0, 0.3371, 0], ["Sc", "4h", 0, 0.1655, 0.5], ["S", "4i", 0.2494, 0, 0.7471], ["S", "8j", 0.2488, 0.1674, 0.2485]], "relaxed_in": "r²SCAN", "starting_structure": "a calculated one from the Alexandria database"}, "ground_state": {"method": "r²SCAN", "program": "dft", "energy_above_hull_meV_per_atom": 0, "magnetic_order": "none"}, "notes_on_the_results": {"notes": ["Its heat of solution on S1 is 0.23 eV, counted from Si (space group Fd-3m). That is for the growth of the host that favours the solute most, with a chemical potential, counted from the element at 0 K, of −3.11 eV for S, in equilibrium with solid ScS (structure by analogy). The heat would be 0.28 eV on S2, 2.82 eV on Sc2, 2.86 eV on Sc1 and 2.96 eV on Sc3, in the growth that favours each. So those differences needn't be site preferences. The Si prefers the site of S1 to that of Sc2 by 3.57 eV where the host is grown poorest in S, and the site of S1 to that of Sc2 by 1.78 eV where it is poorest in Sc. At saturation the heat on S1 is 0.73 eV, with chemical potentials, counted from the elements at 0 K, of 0.00 eV for Si and −2.61 eV for S, in equilibrium with elemental Si and solid ScSi from the Materials Project. The higher the heat at saturation, the less dissolves.", "With the Si on S1, relaxing moves the nearest atoms: 5 Sc by 0.01 Å inwards on average. The Si ends 0.13 Å off the site, and as nearest neighbours has 5 Sc at 2.58 to 2.67 Å. By the cell's stress and the host's bulk modulus, each atom of Si would swell the crystal by 6.2 Å³, or 32% of a mean atom's volume. This state has no moments, and no run started with one on the solute.", "On S2 the Si would change the volume by +6.1 Å³, and has 5 Sc at 2.58 to 2.67 Å. On Sc2 it would change the volume by +0.7 Å³, and has 6 S at 2.40 to 2.65 Å. On Sc1 it would change the volume by −0.2 Å³, and has 6 S at 2.51 to 2.54 Å. On Sc3 it would change the volume by +0.4 Å³, and has 6 S at 2.52 to 2.56 Å.", "No site between the atoms was calculated. Each cell was relaxed again after the Si had been pushed 0.3 Å off its place, so that no symmetry could hold it. That gained no more than 0.02 eV. A lower form may still have been missed. Zero-point motion and the entropy of vibrations are left out."]}, "run_times": {"this_property": ["Choice of a supercell: 3 s on 16 vCPUs (AMD EPYC).", "r²SCAN single point, 13 runs: from 17 s (11 atoms, 720 k-points) to 4.3 min (55 atoms, 144 k-points) on 16 vCPUs, summing to 22 min.", "r²SCAN relaxation in a fixed cell, 15 runs (55 atoms, 18 k-points): from 19 s (4 steps) to 75 s (6 steps) on 16 vCPUs (Intel Xeon), summing to 13 min.", "Together these used 9.4 vCPU-hours.", "Its runs, timed or not, include those on the perfect crystal, but not any shared ones behind its elements' energies and its competing phases."]}}